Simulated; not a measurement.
{"formula": "YZrSb2", "space_group": "R-3m", "property": "optical response and colour of a metal", "method": {"name": "r²SCAN+rVV10", "program": "dft", "known_error": "In our tests on 21 metals, its reflectance near 633 nm missed the measured one by 4 percentage points in the median, but by 19 to 28 in copper, TiN and AuAl₂, and in an earlier test by 38 in VN."}, "notes": ["The spectrum is that of independent particles, without local fields or spin–orbit coupling. The free electrons' damping isn't calculated, but taken as 0.1 eV. The transitions between bands are smeared by 0.1 eV, and their lifetimes, which would smooth peaks and dips, are left out.", "A reflectance is a flat surface's at normal incidence, and the colour is that of its mirror reflection in daylight. They and ε are means over polarisations. The film is free-standing and has that mean ε, and the sunlight is AM1.5G. The sphere is far smaller than the wavelength, and a value for a range is a mean over photon energy.", "The lowest plasmon is taken as the first energy at which ε₁ rises through zero with an ε₂ under 2, or under 5 if that zero is sharp. The strongest peak of energy loss can lie far higher. Over 8 eV ε₁ often grazes zero, so the plasmon can be many eV wide, and another zero could have counted. Its energy hasn't been tested against measurement."], "values": {"unscreened_plasma_energy_of_free_electrons_eV": 4.02, "least_unscreened_plasma_energy_over_polarisations_eV": 3.81, "polarisation_of_plasmon_and_onset": "none, as they are those of the mean ε", "lowest_plasmon_eV": 15.87, "interband_onset_eV": null, "reflectance_percent": {"450 nm": 40, "550 nm": 40, "633 nm": 40, "650 nm": 40}, "permittivity_at_633_nm": {"ε1": 6.8, "ε2": 12}, "interband_ε2": {"0.5 eV": 16, "0.75 eV": 14, "1 eV": 11, "1.25 eV": 10, "1.5 eV": 11, "2 eV": 12, "3 eV": 12, "5 eV": 9.4}, "colour_CIELAB": {"L*": 70, "a*": 0, "b*": 0, "C*": 0}, "sunlight_absorbed_by_an_opaque_piece_percent": 55, "daylight_through_a_10_nm_film_percent": 34, "width_of_hyperbolic_range_eV": 0.0, "absorption_of_a_small_sphere_in_water_um2_per_um3": {"400 to 700 nm": 13, "700 to 1350 nm": 8.8}, "mean_interband_ε2_from_800_to_2500_nm": 12}, "structure": {"cell": {"a": 4.216, "c": 20.924}, "sites": [["Y", "3a", 0, 0, 0], ["Zr", "3b", 0, 0, 0.5], ["Sb", "6c", 0, 0, 0.2455]], "relaxed_in": "r²SCAN+rVV10", "starting_structure": "a calculated one from the Alexandria database"}, "ground_state": {"method": "r²SCAN+rVV10", "program": "dft", "energy_above_hull_meV_per_atom": 65, "magnetic_order": "none"}, "notes_on_the_results": {"notes": ["The free electrons' plasma energy is 4.02 eV (4.1 across c and 3.8 along c). The mean ε₁ first rises through zero at 1.12 eV, but with an ε₂ of 12 that is too damped to count as a plasmon. The lowest zero that is sharp, or has little loss, is the plasmon at 15.87 eV.", "Up to 8 eV, the mean ε₂ of the transitions between bands has local peaks of 13 at 3.5 eV and 7.0 at 7.4 eV. It is already over 1 at 0.3 eV, the lowest energy that is looked at, so no onset is given. A clear window, in which it stays under 1 just above the plasmon, is looked for only where the plasmon lies under 5 eV.", "At 633 nm, depending on the polarisation, it reflects 42% across c and 38% along c, a contrast of 4 points.", "The absorption of a small sphere of it in water has no strong, clear peak between 0.5 and 5 eV, but rises to 56 μm² per μm³ by 5 eV. The sphere's plasmon needs ε₁ near −3.5 and a small ε₂.", "From 4.17 eV to 4.42 eV, ε₁ is negative for one polarisation and positive for another, and that is the widest of several such stretches. But to count as hyperbolic it has to be larger in size than ε₂ in both, and no such range is 0.05 eV wide. Within that stretch it comes nearest at 4.23 eV, where ε is 0.71 + 12i across c and −0.69 + 12i along c."]}, "run_times": {"this_property": ["r²SCAN+rVV10 single point with independent-particle optics (4 atoms, 500 k-points, 68 bands, k·p interpolation between the k-points): 57 s on 4 vCPUs (Intel Xeon)."]}}